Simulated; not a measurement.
{"material": "Ni(111) on Ti-ended Ti₃AlC₂(0001) (312 MAX structure)", "family": "metal films on ceramics with which they would react", "design": {"metal": "Ni(111)", "substrate": "Ti3AlC2(0001):Ti"}, "interface": "Ni(111) on Ti-ended Ti₃AlC₂(0001) (312 MAX structure)", "metal_structure": "fcc", "model": "A clean film on a clean face, at 0 K. It is strained to a common cell with at least six of its atoms to a layer, and never to a smaller one or a multiple of that, even where the two lattices match, so it usually meets the face at many different sites. The work of adhesion is the work to part them, or twice the metal's surface energy if that is less. The contact angle follows from it by the Young–Dupré equation.", "method": "r²SCAN+rVV10 with PAW at 450 eV, in the DFT code. The learned potential PET-MAD searched for the face's reconstruction and the film's placing, and DFT relaxed the lowest that it found, with the ceramic's lower half held and the film's outer layers rigid. There is no dipole correction. Each material's crystal and surface energy, and an insulator's band edges, were calculated once beforehand, and aren't among this design's timed runs.", "check_against_measurements": {"summary": "This method failed its check. On 45 pairs that would react, changes in the work of adhesion were 1.3 J/m² from those of liquid drops, mostly read at second hand, where 0.45 was allowed and predicting none gives 0.94. Under half of the large changes had the right sign. The drops' works were divided by 0.78, for temperature. A real drop lies on the products of its reaction, while this film lies on the unreacted crystal. The angle was not scored, and the height and any barrier are unchecked.", "properties": {}}, "known_limit": "The work to part is the strained film's, while the metal's surface energy is the unstrained one. The contact angle, the cap on the work of adhesion and any interface energy therefore mix the two, and may be biased where the strain changes the film's area by over 5%, as it does in this cell. The size of that bias wasn't calculated.", "warnings": ["This face's ending names its highest atoms, or an ionic crystal's highest cation, which needn't make up its whole outer plane.", "The pair was screened for reactions by a potential with no spin, which can miss this metal's."], "work_of_adhesion_J_per_m2": 4.94, "work_to_part_J_per_m2": 5.33, "work_to_part_before_sides_relax_J_per_m2": 5.48, "work_to_part_by_PET_MAD_J_per_m2": 5.19, "given_back_as_sides_relax_J_per_m2": {"film": 0.1, "ceramic": 0.05}, "contact_angle_degrees": 0, "metal_surface_energy_J_per_m2": 2.47, "ceramic_surface_energy_mean_of_both_faces_J_per_m2": 2.29, "first_layer_above_highest_ceramic_atom_angstrom": 2.18, "first_layer_to_nearest_ceramic_atom": {"Ni–Ti": {"least_angstrom": 2.38, "mean_angstrom": 2.47, "film_atoms": 7, "film_atoms_near_the_least": 7, "near_means_within_angstrom": 0.35}, "Ni–C": {"least_angstrom": 3.32, "mean_angstrom": 3.49, "film_atoms": 7, "film_atoms_near_the_least": 6, "near_means_within_angstrom": 0.35}, "Ni–Al": {"least_angstrom": 9.18, "mean_angstrom": 9.3, "film_atoms": 7, "film_atoms_near_the_least": 6, "near_means_within_angstrom": 0.35}}, "in_the_top_angstrom_of_a_cell_of_the_bare_face": "1 Ti", "area_angstrom2": 32.5, "film_principal_strains": [-0.0551, -0.0551], "angle_as_laid_between_film_shortest_in_plane_bond_and_face_shortest_repeat_degrees": 19.1, "k_mesh": [5, 5, 1], "crystals": ["Ti₃AlC₂ is indexed in P63/mmc, with a = 3.064 Å, c = 18.600 Å, as DFT relaxed it. It started from the Materials Project's entry mp-3747, which PET-MAD relaxed first."], "structure_relaxed_by_PET_MAD": {"cell_angstrom": [[-3.064, -5.307, 0.0], [6.128, 0.0, 0.0], [0.0, 0.0, 35.691]], "elements": ["Ti", "Ti", "Ti", "Ti", "C", "C", "C", "C", "Ti", "Ti", "Ti", "Ti", "C", "C", "C", "C", "Ti", "Ti", "Ti", "Ti", "Al", "Al", "Al", "Al", "Ti", "Ti", "Ti", "Ti", "C", "C", "C", "C", "Ti", "Ti", "Ti", "Ti", "C", "C", "C", "C", "Ti", "Ti", "Ti", "Ti", "Al", "Al", "Al", "Al", "Ni", "Ni", "Ni", "Ni", "Ni", "Ni", "Ni", "Ni", "Ni", "Ni", "Ni", "Ni", "Ni", "Ni", "Ni", "Ni", "Ni", "Ni", "Ni", "Ni", "Ni", "Ni", "Ni", "Ni", "Ni", "Ni", "Ni", "Ni"], "positions_angstrom": [[3.063, -1.765, 21.867], [0.001, -1.778, 21.825], [1.508, -4.428, 21.824], [-1.537, -4.422, 21.824], [4.585, -0.892, 20.734], [1.534, -0.893, 20.735], [3.055, -3.533, 20.74], [-0.01, -3.541, 20.712], [-3.07, -5.309, 19.437], [-0.006, -5.314, 19.433], [-1.542, -2.654, 19.435], [1.531, -2.654, 19.435], [3.058, -1.773, 18.133], [-0.006, -1.772, 18.135], [1.528, -4.426, 18.135], [-1.538, -4.427, 18.134], [4.59, -0.887, 17.055], [1.525, -0.887, 17.055], [3.058, -3.542, 17.055], [-0.006, -3.541, 17.056], [-0.004, 0.0, 14.766], [3.06, 0.0, 14.767], [-1.536, -2.653, 14.767], [1.527, -2.653, 14.767], [4.596, -0.884, 12.473], [1.532, -0.884, 12.473], [3.064, -3.538, 12.473], [0.0, -3.538, 12.473], [3.064, -1.769, 11.401], [-0.0, -1.769, 11.401], [1.532, -4.422, 11.401], [-1.532, -4.422, 11.401], [6.128, 0.0, 10.104], [3.064, 0.0, 10.104], [4.596, -2.653, 10.104], [1.532, -2.653, 10.104], [4.596, -0.884, 8.824], [1.532, -0.884, 8.824], [3.064, -3.538, 8.824], [-0.0, -3.538, 8.824], [3.064, -1.769, 7.735], [-0.0, -1.769, 7.735], [1.532, -4.422, 7.735], [-1.532, -4.422, 7.735], [6.128, -0.0, 5.5], [3.064, -0.0, 5.5], [4.596, -2.654, 5.5], [1.532, -2.654, 5.5], [2.576, -4.11, 24.021], [2.98, -1.842, 24.231], [0.317, -4.891, 23.935], [4.743, -3.311, 23.976], [2.085, -6.369, 24.001], [6.958, -2.629, 23.961], [4.287, -5.658, 23.985], [1.666, -5.128, 26.095], [2.1, -2.866, 26.166], [-0.527, -5.871, 26.156], [3.862, -4.368, 26.101], [4.311, -2.094, 26.164], [6.049, -3.612, 26.073], [3.422, -6.645, 26.091], [0.797, -6.14, 28.19], [1.235, -3.866, 28.19], [1.672, -1.592, 28.19], [2.985, -5.382, 28.19], [3.423, -3.108, 28.19], [5.174, -4.624, 28.19], [5.612, -2.35, 28.19], [2.548, -4.119, 30.191], [2.985, -1.844, 30.191], [0.359, -4.877, 30.191], [4.736, -3.36, 30.191], [2.11, -6.393, 30.191], [6.925, -2.602, 30.191], [4.298, -5.635, 30.191]]}, "structure_relaxed_by_DFT": {"cell_angstrom": [[-3.064, -5.307, 0.0], [6.128, 0.0, 0.0], [0.0, 0.0, 35.691]], "elements": ["Ti", "Ti", "Ti", "Ti", "C", "C", "C", "C", "Ti", "Ti", "Ti", "Ti", "C", "C", "C", "C", "Ti", "Ti", "Ti", "Ti", "Al", "Al", "Al", "Al", "Ti", "Ti", "Ti", "Ti", "C", "C", "C", "C", "Ti", "Ti", "Ti", "Ti", "C", "C", "C", "C", "Ti", "Ti", "Ti", "Ti", "Al", "Al", "Al", "Al", "Ni", "Ni", "Ni", "Ni", "Ni", "Ni", "Ni", "Ni", "Ni", "Ni", "Ni", "Ni", "Ni", "Ni", "Ni", "Ni", "Ni", "Ni", "Ni", "Ni", "Ni", "Ni", "Ni", "Ni", "Ni", "Ni", "Ni", "Ni"], "positions_angstrom": [[3.059, -1.771, 21.821], [-0.006, -1.783, 21.79], [1.511, -4.429, 21.791], [-1.534, -4.428, 21.791], [4.584, -0.893, 20.708], [1.528, -0.895, 20.71], [3.056, -3.54, 20.714], [-0.009, -3.544, 20.693], [-3.072, -5.313, 19.417], [-0.008, -5.315, 19.415], [-1.541, -2.66, 19.417], [1.525, -2.659, 19.418], [3.057, -1.775, 18.129], [-0.007, -1.774, 18.129], [1.526, -4.428, 18.128], [-1.539, -4.428, 18.128], [4.59, -0.889, 17.049], [1.525, -0.89, 17.049], [3.058, -3.543, 17.049], [-0.006, -3.543, 17.049], [-0.004, -0.002, 14.766], [3.061, -0.003, 14.766], [-1.536, -2.656, 14.766], [1.529, -2.656, 14.766], [4.596, -0.884, 12.473], [1.532, -0.884, 12.473], [3.064, -3.538, 12.473], [0.0, -3.538, 12.473], [3.064, -1.769, 11.401], [-0.0, -1.769, 11.401], [1.532, -4.422, 11.401], [-1.532, -4.422, 11.401], [6.128, 0.0, 10.104], [3.064, 0.0, 10.104], [4.596, -2.653, 10.104], [1.532, -2.653, 10.104], [4.596, -0.884, 8.824], [1.532, -0.884, 8.824], [3.064, -3.538, 8.824], [0.0, -3.538, 8.824], [3.064, -1.769, 7.735], [-0.0, -1.769, 7.735], [1.532, -4.422, 7.735], [-1.532, -4.422, 7.735], [6.128, -0.0, 5.5], [3.064, -0.0, 5.5], [4.596, -2.654, 5.5], [1.532, -2.654, 5.5], [2.575, -4.107, 24.0], [2.986, -1.839, 24.201], [0.328, -4.886, 23.928], [4.746, -3.313, 23.962], [2.095, -6.372, 23.975], [6.96, -2.621, 23.949], [4.296, -5.648, 23.967], [1.672, -5.121, 26.082], [2.11, -2.863, 26.15], [-0.523, -5.876, 26.142], [3.871, -4.368, 26.088], [4.311, -2.088, 26.148], [6.053, -3.61, 26.062], [3.422, -6.646, 26.079], [0.798, -6.137, 28.18], [1.235, -3.863, 28.18], [1.673, -1.588, 28.18], [2.986, -5.379, 28.18], [3.424, -3.105, 28.18], [5.174, -4.621, 28.18], [5.612, -2.346, 28.18], [2.548, -4.116, 30.182], [2.986, -1.841, 30.182], [0.36, -4.874, 30.182], [4.737, -3.357, 30.182], [2.111, -6.39, 30.182], [6.925, -2.599, 30.182], [4.299, -5.632, 30.182]]}, "work_of_adhesion_is_capped": "The calculated work to part is larger than the metal's own work of cohesion, so the work of adhesion is the latter. The work to part is the interface's, and a margin of under about 0.1 J/m² doesn't settle which would break first.", "notes_on_the_results": {"warnings": ["The ceramic itself would cleave for less than the work of adhesion, at 4.58 J/m².", "By PET-MAD's energies of known phases, these two would react, by 0.24 eV an atom. This is their contact before any new phase has grown."]}, "run_times": ["search of a film's placings with PET-MAD (76 atoms): 34 s on 16 vCPUs (Intel Xeon).", "r²SCAN+rVV10 relaxation of a slab, 5 runs (28 to 76 atoms): 36 to 522 s each on 16 vCPUs (AMD EPYC, Intel Xeon)."]}